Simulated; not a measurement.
{"series": "The size of Cd on a site of Ti in metals", "what_changes": "the host", "about": "These values are gathered from the members' own records, and the series may have further members that aren't given here. A pair of members is compared in the methods that have both. The methods disagree on it if two put it in opposite orders, each by more than any stated margin, and it's otherwise too close to tell if one is within that margin. Signs are counted likewise. A percentage is null where the mean size is within the margin. Agreement between methods doesn't show that they're right.", "quantities": [{"quantity": "the relaxation volume, in Å³", "methods_and_checks": ["Plane-wave PAW DFT, from supercells' stresses, with each method on its own lattice. On about 4×4×4 k-points the main method (PBEsol, or RPBE in Fe, Co and Ni) missed 63 measured volumes of solutes and vacancies in elemental metals by just over 25% of their mean size on average, with every clear sign right, which narrowly fails a mark that was set beforehand. It was worst in iron and for both vacancies that were checked, whose contractions came out about twice the measured ones. No compound was checked. The series' departures from straight lines depend on the k-mesh, and are unsure."], "members": [{"member": "C54 TiSi2", "PBEsol": 7.8, "r²SCAN": 9.0, "RPBE": 9.6}, {"member": "rock-salt TiC", "PBEsol": 6.6, "r²SCAN": 7.0, "RPBE": 7.6}, {"member": "rock-salt TiN", "PBEsol": 6.8, "r²SCAN": 6.9, "RPBE": 7.6}], "agreement": {"margin": 0.7, "all methods": {"on_each_member's_sign": {"agree": 3, "disagree": 0}, "on_each_pair's_order": {"agree": 2, "disagree": 0, "too_close_to_tell": 1}}, "r²SCAN against PBEsol": {"on_each_member's_sign": {"agree": 3, "disagree": 0}, "on_each_pair's_order": {"agree": 2, "disagree": 0, "too_close_to_tell": 1}, "mean_difference": 0.567, "mean_absolute_difference_as_percent_of_the_mean_size": 8.0, "mean_absolute_difference_in_changes_between_members_as_percent_of_their_mean_size": 91.7}, "RPBE against PBEsol": {"on_each_member's_sign": {"agree": 3, "disagree": 0}, "on_each_pair's_order": {"agree": 2, "disagree": 0, "too_close_to_tell": 1}, "mean_difference": 1.2, "mean_absolute_difference_as_percent_of_the_mean_size": 17.0, "mean_absolute_difference_in_changes_between_members_as_percent_of_their_mean_size": 83.3}}}]}